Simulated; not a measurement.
{"material": "Hf0.5Zr0.5O2 with In on 12.5% of the cation sites and Nb on 12.5% of the cation sites, stress-free", "series": ["Hf0.5Zr0.5O2 with 4 X on cation sites and 4 Nb on cation sites, in a cell of 32 formula units, stress-free: the element X changes", "Hf0.5Zr0.5O2 with n In on cation sites and n Nb on cation sites, in a cell of 32 formula units, stress-free: the number n changes", "Fluorite oxides with 4 In on cation sites and 4 Nb on cation sites, in a cell of 32 formula units, stress-free: the host changes"], "method": "Plane-wave PAW DFT in our DFT code, with static nuclei, in a neutral periodic cell of 32 formula units, Hf12Zr12In4Nb4O64. Structures were searched with the learned potential PET-MAD, which also proposed the steps, and relaxed on r²SCAN+rVV10's forces at the k-point (¼, ¼, ¼). Values in r²SCAN, PBEsol and LDA are each relaxed again in that functional, on its own lattice, and HSE06's are single points on the r²SCAN+rVV10 structures. Energies, gaps and charges are taken on four k-points that include Γ, after a search for lower electronic states, which also tries spin in the main method, and in the others if the gap is narrow. A gap is between the last filled and the first empty level there, a defect's included. The smooth cutoff is centred at 570 eV, or 510 eV in HSE06. The cell's edges are free and its angles held, but for the monoclinic phase's own. The polar phase's long axis is a, its polar and spacer layers alternate along b, and its polar axis is c. Space groups are those of the pure oxides. Each phase was tested for a plateau by relaxing its atoms further, towards 0.001 eV/Å, and then its cell if they moved, and any fall of over 0.5 meV per formula unit was kept. The cations are in one fixed quasi-random arrangement. Coordinations are Hoppe's effective ones, with their weighted bond lengths. The search for the tetragonal phase leans against forms in which Hf and Zr lose their eighth bond, and of two searches for a sevenfold phase, one that keeps it whole is preferred to one that half collapses. Two cells' levels are lined up by the mean electrostatic potential at their O atoms. There is no vibrational, surface or interface energy.", "known_errors": ["The checks against measurements give mean differences, for r²SCAN+rVV10 unless another method is named. Our marks were set beforehand. A value's is in brackets, and changes between compositions or stresses have to be within 50% of their size, with 80% going the right way.", "The polar phase's lattice constants, against measured ones of HfO2 with Ce, Y or Zr and of ZrO2: 0.6% off on 16 values (mark 1%). This met our marks.", "The HSE06 gap, against a film of Hf0.5Zr0.5O2: 6% too high on 1 value (mark 10%). This met our marks.", "The tetragonal phase's energy over the monoclinic's at 0 K, against the heats of that change in hot HfO2 and ZrO2: 28% too high on 2 values (mark 30%); the change is 98% off. This missed our marks.", "Whether the dopants with which one lab found a high remanent polarisation (Y, La, Sr, Ba, Nd, Sm and Er) favour polar over monoclinic HfO2, at 6.25%, more than those with a low one (Al, Ga, In, Mg, Co and Ni): 42 of 42 pairs go the right way. This met our marks. The order within either group wasn't tested.", "Which way HfO2's phases move with more Y, Sr, Ba, Mg or Ce, against experiment: 5 of 6 go the right way. This met our marks. The wrong one is Mg's.", "Other dopants weren't checked, nor the effects of vacancies or strain.", "VASP's r²SCAN+rVV10 differs by 6% on 23 energies (of 36 meV per formula unit on average).", "In undoped crystals, on 33 energies (of 47 meV per formula unit on average), the differences from the RPA are 6% for r²SCAN+rVV10, 33% for r²SCAN, 13% for PBEsol, 35% for LDA and 50% for HSE06.", "A doped cell's stress-free phases are searched twice, the second time harder. So a lower form may remain.", "Another quasi-random arrangement of the dopants changed 84 energies between phases by 24% on average, and 28 meV per formula unit at most."], "doubts": ["Some of these results are doubtful; see the notes after them."], "energy_over_the_polar_phase_meV_per_formula_unit": {"monoclinic (P2₁/c)": {"r²SCAN+rVV10": -26.3, "r²SCAN": -42.0, "PBEsol": -43.2, "LDA": -32.0, "HSE06": -51.9, "methods_agree_on_the_sign": "yes"}, "antipolar orthorhombic (Pbca)": {"r²SCAN+rVV10": -14.4, "r²SCAN": -8.8, "PBEsol": -11.3, "LDA": -14.5, "HSE06": -5.3, "methods_agree_on_the_sign": "yes"}, "tetragonal (P4₂/nmc)": {"r²SCAN+rVV10": 36.5, "r²SCAN": 32.7, "PBEsol": 33.9, "LDA": 33.8, "HSE06": 30.0, "methods_agree_on_the_sign": "yes"}, "non-polar orthorhombic (Pbcn)": {"r²SCAN+rVV10": 44.3, "r²SCAN": 3.5, "PBEsol": 41.5, "HSE06": -28.9, "methods_agree_on_the_sign": "no among these, but there is no value in LDA"}}, "lowest_of_these": {"r²SCAN+rVV10": "monoclinic", "r²SCAN": "monoclinic", "PBEsol": "monoclinic", "LDA": "monoclinic", "HSE06": "monoclinic"}, "r²SCAN+rVV10_over_the_polar_phase_in_two_other_quasi_random_arrangements_searched_once_meV_per_formula_unit": [{"monoclinic": -34.7, "antipolar": -19.1, "tetragonal": 39.9, "Pbcn": 38.4}, {"monoclinic": -32.9, "antipolar": -16.1, "tetragonal": 32.0, "Pbcn": 30.4}], "changes": {"from": "Hf0.5Zr0.5O2, stress-free", "the monoclinic (P2₁/c) phase's energy over the polar phase's, in meV per formula unit": {"r²SCAN+rVV10": 12.6, "r²SCAN": 13.7, "PBEsol": 13.2, "LDA": 12.2, "HSE06": 13.7, "methods_agree_on_the_sign": "yes"}, "the antipolar orthorhombic (Pbca) phase's energy over the polar phase's, in meV per formula unit": {"r²SCAN+rVV10": 2.4, "r²SCAN": 4.2, "PBEsol": 2.7, "LDA": 1.4, "HSE06": 5.2, "methods_agree_on_the_sign": "too close to tell"}, "the tetragonal (P4₂/nmc) phase's energy over the polar phase's, in meV per formula unit": {"r²SCAN+rVV10": -17.4, "r²SCAN": -23.7, "PBEsol": -16.6, "LDA": -5.4, "HSE06": -24.2, "methods_agree_on_the_sign": "yes"}, "the non-polar orthorhombic (Pbcn) phase's energy over the polar phase's, in meV per formula unit": {"r²SCAN+rVV10": -44.0, "r²SCAN": -43.0, "PBEsol": -44.0, "HSE06": -48.4, "methods_agree_on_the_sign": "yes among these, but there is no value in LDA"}, "the polar phase's gap, in eV": {"r²SCAN+rVV10": -1.1, "r²SCAN": -1.08, "PBEsol": -0.97, "LDA": -0.98, "HSE06": -1.13, "methods_agree_on_the_sign": "yes"}, "the polar phase's last filled and first empty levels, in eV": {"HSE06": [0.1, -1.03]}}, "phases": {"polar orthorhombic (Pca2₁)": {"search": "PET-MAD relaxed 51 starts, of which 51 kept this phase, and r²SCAN+rVV10 refined 2.", "r²SCAN+rVV10": {"a_b_c_A": [5.255, 5.024, 5.063], "volume_per_cation_site_A3": 33.42, "by_element": {"In": {"coordination": 6.5, "bond_A": 2.192, "bader_charge_e": 2.03}, "Hf": {"coordination": 6.7, "bond_A": 2.13, "bader_charge_e": 2.73}, "Zr": {"coordination": 6.7, "bond_A": 2.142, "bader_charge_e": 2.69}, "Nb": {"coordination": 6.3, "bond_A": 2.038, "bader_charge_e": 2.88}, "O": {"coordination": 3.3, "bond_A": 2.124, "bader_charge_e": -1.32}}, "mean_anion_shifts_from_fluorite_A": {"tetragonal_along_a": 0.365, "polar_along_c": 0.283, "antipolar_along_c": 0.287}, "rms_shift_from_the_pure_phase_A": 0.08}, "r²SCAN": {"a_b_c_A": [5.278, 5.036, 5.079]}, "PBEsol": {"a_b_c_A": [5.251, 5.022, 5.06]}, "LDA": {"a_b_c_A": [5.2, 4.984, 5.016]}, "gap_eV": {"r²SCAN+rVV10": 3.48, "r²SCAN": 3.5, "PBEsol": 3.06, "LDA": 3.07, "HSE06": 4.59}}, "monoclinic (P2₁/c)": {"search": "PET-MAD relaxed 51 starts, of which 51 kept this phase, and r²SCAN+rVV10 refined 2.", "r²SCAN+rVV10": {"a_b_c_A": [5.267, 5.098, 5.198], "angles_deg": [90.0, 90.0, 98.9], "volume_per_cation_site_A3": 34.48, "by_element": {"In": {"coordination": 6.5, "bond_A": 2.184, "bader_charge_e": 2.03}, "Hf": {"coordination": 6.7, "bond_A": 2.128, "bader_charge_e": 2.72}, "Zr": {"coordination": 6.7, "bond_A": 2.136, "bader_charge_e": 2.68}, "Nb": {"coordination": 6.4, "bond_A": 2.039, "bader_charge_e": 2.88}, "O": {"coordination": 3.4, "bond_A": 2.124, "bader_charge_e": -1.32}}}, "r²SCAN": {"a_b_c_A": [5.319, 5.126, 5.187], "angles_deg": [90.0, 90.0, 99.1]}, "PBEsol": {"a_b_c_A": [5.281, 5.104, 5.185], "angles_deg": [90.0, 90.0, 99.3]}, "LDA": {"a_b_c_A": [5.216, 5.056, 5.156], "angles_deg": [90.0, 90.0, 99.2]}, "gap_eV": {"r²SCAN+rVV10": 3.33, "r²SCAN": 3.33, "PBEsol": 2.88, "LDA": 2.91, "HSE06": 4.4}, "last_filled_and_first_empty_levels'_shifts_from_the_polar_phase_eV": {"HSE06": [0.01, -0.17]}}, "antipolar orthorhombic (Pbca)": {"search": "PET-MAD relaxed 51 starts, of which 51 kept this phase, and r²SCAN+rVV10 refined 2.", "r²SCAN+rVV10": {"a_b_c_A": [5.228, 5.0, 5.063], "volume_per_cation_site_A3": 33.09, "by_element": {"In": {"coordination": 6.8, "bond_A": 2.202, "bader_charge_e": 2.04}, "Hf": {"coordination": 6.8, "bond_A": 2.134, "bader_charge_e": 2.73}, "Zr": {"coordination": 6.8, "bond_A": 2.145, "bader_charge_e": 2.69}, "Nb": {"coordination": 6.6, "bond_A": 2.047, "bader_charge_e": 2.88}, "O": {"coordination": 3.4, "bond_A": 2.128, "bader_charge_e": -1.32}}}, "r²SCAN": {"a_b_c_A": [5.239, 5.014, 5.078]}, "PBEsol": {"a_b_c_A": [5.225, 4.997, 5.059]}, "LDA": {"a_b_c_A": [5.184, 4.957, 5.015]}, "gap_eV": {"r²SCAN+rVV10": 3.46, "r²SCAN": 3.46, "PBEsol": 3.06, "LDA": 3.08, "HSE06": 4.54}, "last_filled_and_first_empty_levels'_shifts_from_the_polar_phase_eV": {"HSE06": [-0.04, -0.09]}}, "tetragonal (P4₂/nmc)": {"search": "PET-MAD relaxed 51 starts, of which 51 kept this phase, and r²SCAN+rVV10 refined 8.", "r²SCAN+rVV10": {"a_b_c_A": [5.235, 5.068, 5.067], "volume_per_cation_site_A3": 33.61, "by_element": {"In": {"coordination": 6.0, "bond_A": 2.176, "bader_charge_e": 2.03}, "Hf": {"coordination": 6.4, "bond_A": 2.13, "bader_charge_e": 2.74}, "Zr": {"coordination": 6.4, "bond_A": 2.14, "bader_charge_e": 2.7}, "Nb": {"coordination": 5.0, "bond_A": 1.96, "bader_charge_e": 2.86}, "O": {"coordination": 3.0, "bond_A": 2.111, "bader_charge_e": -1.32}}, "rms_shift_from_the_pure_phase_A": 0.19, "share_of_Hf_and_Zr_with_eight_bonds_of_those_that_vacancies_allow": 0.88}, "r²SCAN": {"a_b_c_A": [5.279, 5.076, 5.082]}, "PBEsol": {"a_b_c_A": [5.233, 5.062, 5.068]}, "LDA": {"a_b_c_A": [5.15, 5.026, 5.02]}, "gap_eV": {"r²SCAN+rVV10": 3.7, "r²SCAN": 3.76, "PBEsol": 3.24, "LDA": 3.16, "HSE06": 4.79}, "last_filled_and_first_empty_levels'_shifts_from_the_polar_phase_eV": {"HSE06": [-0.12, 0.09]}}, "non-polar orthorhombic (Pbcn)": {"search": "PET-MAD relaxed 51 starts, of which 51 kept this phase, and r²SCAN+rVV10 refined 2.", "r²SCAN+rVV10": {"a_b_c_A": [5.715, 4.922, 5.2], "volume_per_cation_site_A3": 36.57, "by_element": {"In": {"coordination": 5.8, "bond_A": 2.15, "bader_charge_e": 2.03}, "Hf": {"coordination": 5.7, "bond_A": 2.079, "bader_charge_e": 2.73}, "Zr": {"coordination": 5.7, "bond_A": 2.092, "bader_charge_e": 2.7}, "Nb": {"coordination": 5.5, "bond_A": 1.976, "bader_charge_e": 2.9}, "O": {"coordination": 2.8, "bond_A": 2.074, "bader_charge_e": -1.33}}}, "r²SCAN": {"a_b_c_A": [5.749, 4.921, 5.221]}, "PBEsol": {"a_b_c_A": [5.72, 4.919, 5.195]}, "gap_eV": {"r²SCAN+rVV10": 3.94, "r²SCAN": 3.92, "PBEsol": 3.48, "HSE06": 5.04}, "last_filled_and_first_empty_levels'_shifts_from_the_polar_phase_eV": {"HSE06": [-0.3, 0.15]}}}, "r²SCAN+rVV10_structure_of_the_polar_phase": {"cell_A": [[10.51, 0.0, 0.0], [0.0, 10.049, 0.0], [0.0, 0.0, 10.127]], "fractional_positions": {"In": "0.0152 0.0052 0.0052; 0.4876 0.2476 0.2557; 0.5202 0.5031 0.5027; 0.7657 0.7491 0.0044", "Hf": "0.0176 0.0083 0.5002; 0.9870 0.2386 0.7522; 0.0150 0.5068 0.5006; 0.9827 0.7413 0.2526; 0.2684 0.2410 0.4998; 0.2644 0.7410 0.5005; 0.4834 0.2406 0.7494; 0.5155 0.5089 0.9975; 0.4844 0.7401 0.2495; 0.7353 0.0088 0.7529; 0.7641 0.2410 0.9972; 0.7658 0.2380 0.4973", "Zr": "0.9877 0.2407 0.2520; 0.0125 0.5076 0.0005; 0.9803 0.7440 0.7505; 0.2366 0.0097 0.2482; 0.2332 0.0085 0.7498; 0.2653 0.2392 0.9976; 0.2327 0.5071 0.7516; 0.2656 0.7425 0.9976; 0.5157 0.0113 0.0015; 0.5140 0.0093 0.4947; 0.7351 0.0107 0.2477; 0.7652 0.7418 0.4966", "Nb": "0.2330 0.5101 0.2498; 0.4839 0.7407 0.7483; 0.7323 0.5086 0.2461; 0.7346 0.5087 0.7496", "O": "0.1354 0.1509 0.1293; 0.1181 0.1446 0.3771; 0.1331 0.1448 0.6246; 0.1200 0.1482 0.8727; 0.0659 0.4163 0.1887; 0.1849 0.4114 0.4231; 0.0650 0.4079 0.6785; 0.1829 0.4116 0.9322; 0.1395 0.6402 0.1301; 0.1129 0.6427 0.3764; 0.1352 0.6413 0.6243; 0.1127 0.6431 0.8768; 0.0710 0.9060 0.1903; 0.1858 0.9103 0.4356; 0.0669 0.9097 0.6783; 0.1893 0.9100 0.9284; 0.3815 0.1124 0.1251; 0.3660 0.1010 0.3785; 0.3838 0.1026 0.6265; 0.3691 0.1057 0.8739; 0.3101 0.3581 0.1817; 0.4328 0.3330 0.4419; 0.3163 0.3396 0.6816; 0.4338 0.3415 0.9306; 0.3849 0.6047 0.1240; 0.3531 0.6074 0.3671; 0.3915 0.6131 0.6259; 0.3654 0.6068 0.8727; 0.3221 0.8426 0.1739; 0.4339 0.8353 0.4293; 0.3180 0.8337 0.6851; 0.4382 0.8361 0.9196; 0.6376 0.1437 0.1210; 0.6225 0.1441 0.3765; 0.6337 0.1407 0.6264; 0.6149 0.1504 0.8745; 0.5735 0.4176 0.1774; 0.6914 0.4075 0.4155; 0.5739 0.4101 0.6939; 0.6877 0.4160 0.9263; 0.6359 0.6412 0.1257; 0.6180 0.6432 0.3715; 0.6404 0.6427 0.6329; 0.6056 0.6426 0.8676; 0.5669 0.9082 0.1802; 0.6824 0.9108 0.4331; 0.5619 0.8970 0.6818; 0.6808 0.9191 0.9280; 0.8820 0.1141 0.1248; 0.8692 0.1038 0.3760; 0.8850 0.1108 0.6242; 0.8600 0.1134 0.8694; 0.8148 0.3511 0.1828; 0.9351 0.3364 0.4364; 0.8129 0.3503 0.6837; 0.9361 0.3379 0.9341; 0.8819 0.6019 0.1291; 0.8628 0.5990 0.3722; 0.8805 0.6017 0.6242; 0.8594 0.5966 0.8688; 0.8198 0.8411 0.1934; 0.9367 0.8346 0.4355; 0.8147 0.8434 0.6765; 0.9331 0.8365 0.9239"}}, "notes_on_the_results": {"doubts": ["In LDA, the Pbcn phase relaxed to a structure nearer to the polar phase. It ended 0.08 Å rms from the pure polar phase, with 0 atoms over 0.7 Å from its sites, and 2% of the way to another variant of it."]}, "run_times": ["one phase's search with PET-MAD, and its r²SCAN+rVV10 relaxations in our DFT code, 20 runs (96 atoms): 131 to 1,201 s each on 8 vCPUs (AMD EPYC, Intel Xeon).", "tighter r²SCAN+rVV10 relaxations of the phases in our DFT code, 15 runs (96 atoms): 56 to 341 s each on 8 vCPUs (AMD EPYC, Intel Xeon).", "r²SCAN+rVV10 single points in our DFT code, with a search for lower electronic states and Bader charges (96 atoms): 1,703 s on 16 vCPUs (Intel Xeon).", "the phases, bands and saddle relaxed again in r²SCAN, in our DFT code, with steps from PET-MAD (96 atoms): 2,708 s on 8 vCPUs (Intel Xeon).", "tighter r²SCAN relaxations of the phases in our DFT code (96 atoms): 219 s on 8 vCPUs (AMD EPYC).", "r²SCAN single points in our DFT code, with a search for lower electronic states (96 atoms): 1,140 s on 16 vCPUs (Intel Xeon).", "the phases, bands and saddle relaxed again in PBEsol, in our DFT code, with steps from PET-MAD (96 atoms): 1,720 s on 8 vCPUs (AMD EPYC 9755).", "tighter PBEsol relaxations of the phases in our DFT code (96 atoms): 620 s on 8 vCPUs (Intel Xeon).", "PBEsol single points in our DFT code, with a search for lower electronic states (96 atoms): 72 s on 16 vCPUs (AMD EPYC 9R45).", "the phases, bands and saddle relaxed again in LDA, in our DFT code, with steps from PET-MAD (96 atoms): 2,771 s on 8 vCPUs (AMD EPYC 9755).", "tighter LDA relaxations of the phases in our DFT code (96 atoms): 334 s on 8 vCPUs (AMD EPYC).", "LDA single points in our DFT code, with a search for lower electronic states (96 atoms): 122 s on 16 vCPUs (Intel Xeon).", "HSE06 single points in our DFT code, with a search for lower electronic states, 2 runs (96 atoms): 78 to 106 s each on one H100.", "r²SCAN+rVV10 single points in our DFT code, with a search for lower electronic states, 3 runs (96 atoms): 87 to 389 s each on 16 vCPUs (AMD EPYC, Intel Xeon)."]}